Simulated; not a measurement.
{"formula": "Ni2GaO4", "space_group": "Fd-3m", "property": "vacancy", "of": {"defect": "Ga vacancy", "charge": 0}, "method": {"name": "r²SCAN+U (U = 2.4 eV on Ni) supercell, relaxed in a fixed cell", "program": "dft", "known_error": ""}, "notes": ["It is in a ferromagnetic supercell of 84 atoms that repeats every 10.1 Å.", "No start put an electron or a hole on a chosen atom, so a lower state in which one is trapped may have been missed.", "In the compound the chemical potential of Ga is at most its element's, and wherever it is lower, the vacancy costs less by as much.", "The remaining notes are on the crystal's structure and ground state.", "r²SCAN+U can choose the wrong magnetic order, or give one to a crystal that really has none."], "caution": "The crystal's structure or ground state is in some doubt; see the notes after the results.", "structure": {"origin_choice": 2, "cell": {"a": 8.224}, "sites": [["Ni", "16c", 0, 0, 0], ["Ga", "8b", 0.375, 0.375, 0.375], ["O", "32e", 0.2439, 0.2439, 0.2439]], "relaxed_in": "r²SCAN+U (U = 2.4 eV on Ni)", "starting_structure": "a calculated one from the Open Quantum Materials Database"}, "values": {"formation_energy_with_its_atom_put_in_its_element_eV": 6.72, "the_same_with_no_atom_moved_eV": 8.23, "element_as": "α-Ga (space group Cmce)", "change_of_net_moment_muB": -3.0}, "ground_state": {"method": "r²SCAN+U", "program": "dft", "energy_above_hull_meV_per_atom": 14, "magnetic_order": "ferromagnetic"}, "notes_on_the_results": {"notes": ["Relaxing moves the nearest atoms: 4 O by 0.09 to 0.29 Å outwards. The distances that shorten by 0.4 Å or more, to under 3.6 Å, are 3 Ga–O from 3.43 to 2.02 Å, 6 Ga–Ni from 3.41 to 2.95 Å and 3 Ga–O from 4.42 to 3.56 Å. One further Ga atom moves by 1.8 Å.", "A learned potential (PET-OMat) gave DFT its first guess. It also pushed the atoms around this vacancy to look for other minima, and the lowest that it reached in that way led DFT to the form that counts. Such a search can miss a still lower one. Also relaxed: the same site from its first guess, 0.28 eV higher (its largest move is O's 0.24 Å). That comparison is only on the relaxation's coarser k-points.", "The remaining notes are on the crystal's structure and ground state.", "Learned potentials relaxed some other structures of this formula and put them higher, and DFT didn't calculate them, so one may still be lower.", "The crystal comes out as a metal with its U, which suits insulators: a U favours moments, and an order of charges or orbitals that would open a gap can be missed."]}, "run_times": {"this_property": ["The learned potential PET-OMat, relaxations of a supercell with a vacancy (83 atoms, 1 defect position): 53 s on 16 vCPUs (Intel Xeon).", "r²SCAN+U relaxation in a fixed cell, 3 runs (3×3×3 k-mesh, spin-polarised): from 3.8 min (83 atoms, 5 steps) to 7.0 min (83 atoms, 11 steps) on 16 vCPUs (AMD EPYC), summing to 16 min.", "r²SCAN+U single point, 2 runs (spin-polarised): 46 s (14 atoms, 1,152 k-points) and 3.0 min (83 atoms, 3×3×3 k-mesh) on 16 vCPUs (AMD EPYC).", "r²SCAN+U single point (14 atoms, 162 k-points, spin-polarised): 27 s on 4 vCPUs (AMD EPYC).", "r²SCAN+U single point (83 atoms, 192 k-points, spin-polarised): 9.7 min on 32 vCPUs (AMD EPYC).", "Together these used 11 vCPU-hours.", "Its runs, timed or not, include those on the perfect crystal, but not any shared ones behind its element's energy."]}}